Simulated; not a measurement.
{"title": "The resistivity that dilute Pt adds to MoSi2", "method": "Plane-wave PAW DFT in our DFT code, at 570 eV with a Fermi–Dirac smearing of 0.1 eV. In a small cell of 81 sites, r²SCAN relaxed each defect from one or more shaken starts with no symmetry, and the lowest end was searched for lower electronic and magnetic states in each functional but LAK, which is run without spin, and only where r²SCAN finds no moment. A moment that gains under 0.01 eV is dropped. That form, and up to two within 0.2 eV of it, were then relaxed with their symmetry held in a large cell of 225 sites at the crystal's own lattice, which chose between them. The resistivity is that of a lone defect in the infinite metal, to all orders in the large cell's self-consistent potential (on 4×4×4 k-points), and is averaged over its equivalent sites and orientations. One at.% is one defect for each 100 of the crystal's atoms. PBEsol, RPBE and LAK take the same structure, scaled to their own volume of the crystal. It's the cold, dilute limit, with no phonons, clusters or Kondo effect, and with no spin–orbit coupling unless that is named.", "our tests": "In our r²SCAN tests on about ten symmetric defects in six good metals, a denser mesh or a smearing of 0.04 eV changed the resistivity by at most 2%, and a cell of half the size by at most 4% (or 5% for one very weak scatterer). On 28 impurities' places, about twice as many fresh starts of the same kinds found nothing lower by more than about 0.01 eV, but other kinds of start often did. The functionals' spread is no bound on the error. Where H, B, C, N, O, F, P, S, Cl or Ar stands for a host atom, it was also searched from farther off that site. That found a lower form or pair at about one site in five, as their records say. Other guests had that search only in a few roomy hosts. About 600 of the searched sites also had a wider search in VASP, which led to a still lower form or pair at about 4% of them, so some of the rest probably have one too.", "lab check": "This method passed its lab check on elemental metals. The main method differed from the measured residual resistivities of 67 solutes and vacancies, in 12 elemental metals, by 30% on average, where our limit for passing is 35%. The 6 vacancies were off by a factor of 1.6 on average (5 too high), and the 12 solutes in cobalt by a factor of 1.6 on average (11 too low). The worst was a magnetic solute, too low by a factor of 4.9 in r²SCAN, but within a quarter in three other functionals. The main method differed from 6 less certain values, among them Ru's only two, by a factor of 2.3 on average. We found no measurement for Rh, Ir or a compound.", "host": {"formula": "MoSi2", "structure": "C11b", "space group": "I4/mmm (139)", "a, b and c in r²SCAN, Å": [3.202, 3.202, 7.819]}, "defects": [{"defect": "Pt on the Mo site", "the added resistivity in the dilute limit, in µΩ·cm per at.%, as a mean over directions": {"r²SCAN": 169.0, "PBEsol": 140.0, "RPBE": 146.0, "LAK": 213.0}, "the methods' range, as % of their mean": 44, "that resistivity along each axis, in r²SCAN": {"a": 196.0, "c": 115.0}, "that resistivity from the small cell, in r²SCAN": {"relaxed": 165.0, "with the host's atoms left on their sites": 153.0, "relaxed, with spin–orbit coupling": 169.0}, "the relaxed defect, in r²SCAN": {"nearest atoms' distances from it, Å (and those of their sites in the perfect crystal)": ["8 Si at 2.66 (2.60)", "2 Si at 2.68 (2.62)", "4 Mo at 3.22 (3.20)"], "largest move of a host atom, Å": 0.06, "swelling of the crystal at a fixed number of sites, Å³, from the stress": 2.1, "Bader charge, e": -1.2, "host atoms' median Bader charges, e": {"Mo": 0.15, "Si": -0.08}}, "search": {"starts": 1}, "doubts": ["Some of these results are doubtful; see the notes after them."], "notes_on_the_results": {"doubts": ["Defects add very much in this crystal, as they do in semimetals. The value is only the slope at vanishing concentration, with the pure, cold crystal's Fermi level. A whole at.% would shift and blur the bands, and may add far less, as it may at room temperature.", "In r²SCAN, PBEsol and LAK the program warns that the defect's disturbance fills the supercell."]}}, {"defect": "Pt on the Si site", "the added resistivity in the dilute limit, in µΩ·cm per at.%, as a mean over directions": {"r²SCAN": 243.0, "PBEsol": 200.0, "RPBE": 213.0, "LAK": 298.0}, "the methods' range, as % of their mean": 41, "that resistivity along each axis, in r²SCAN": {"a": 300.0, "c": 130.0}, "that resistivity from the small cell, in r²SCAN": {"relaxed": 250.0, "with the host's atoms left on their sites": 351.0, "relaxed, with spin–orbit coupling": 243.0}, "the relaxed defect, in r²SCAN": {"nearest atoms' distances from it, Å (and those of their sites in the perfect crystal)": ["4 Si at 2.48 (2.57)", "1 Si at 2.60 (2.69)", "1 Mo at 2.68 (2.51)", "4 Mo at 2.76 (2.66)"], "largest move of a host atom, Å": 0.17, "distance from the site's middle, Å": 0.12, "swelling of the crystal at a fixed number of sites, Å³, from the stress": 7.0, "Bader charge, e": -1.37, "host atoms' median Bader charges, e": {"Mo": 0.16, "Si": -0.08}}, "search": {"starts": 1}, "doubts": ["Some of these results are doubtful; see the notes after them."], "notes_on_the_results": {"doubts": ["Defects add very much in this crystal, as they do in semimetals. The value is only the slope at vanishing concentration, with the pure, cold crystal's Fermi level. A whole at.% would shift and blur the bands, and may add far less, as it may at room temperature.", "In r²SCAN, PBEsol, RPBE and LAK the program warns that the defect's disturbance fills the supercell."]}}], "where it sits": {"about": "Each place's energy over the lowest one's, in eV, with any host atom that it replaces returned to the crystal. Vibrations are left out, and this doesn't say how much dissolves. The energies depend on the host's chemical potentials, and are given at the two outer bounds, where one of its own point defects costs nothing. A compound that forms a second phase first can stop an eV or more short of either. A functional is left out if those defects lack it, or if in it they would form by themselves. A place that is lowest at both bounds is lowest at any composition, and otherwise these don't settle it.", "at the bound that is rich in Mo": {"on the Mo site": {"r²SCAN": 3.47, "PBEsol": 3.48, "RPBE": 3.29}, "on the Si site": {"r²SCAN": 0.0, "PBEsol": 0.0, "RPBE": 0.0}}, "at the bound that is rich in Si": {"on the Mo site": {"r²SCAN": 0.0, "PBEsol": 0.0, "RPBE": 0.0}, "on the Si site": {"r²SCAN": 5.39, "PBEsol": 5.15, "RPBE": 4.74}}, "halfway between those": {"on the Mo site": {"r²SCAN": 0.0, "PBEsol": 0.0, "RPBE": 0.0}, "on the Si site": {"r²SCAN": 0.96, "PBEsol": 0.83, "RPBE": 0.72}}}, "series": ["The resistivity of Pt in place of an atom in conductors for wiring (those whose own defects typically add over 60 µΩ·cm per at.%)", "The resistivity of foreign atoms on the Mo site of MoSi2", "The resistivity of foreign atoms on the Si site of MoSi2"], "structures, in r²SCAN": {"crystal": {"primitive vectors, Å": [[0.0, -3.2017, 0.0], [-3.2017, 0.0, 0.0], [1.6009, -1.6009, -3.9094]], "atoms, Å": ["Mo 0 0 0", "Si -1.6009 -1.6009 -1.288", "Si 0 -3.2017 -2.6215"], "supercell, in primitive vectors": [[0, 5, 0], [-5, 0, 0], [-4, 4, 3]]}, "Pt on the Mo site": {"place in the crystal, Å": [0.0, 0.0, 0.0], "nearest atoms, from there": ["Pt 0 0 0", "Si 1.642 1.642 1.298", "Si -1.642 1.642 1.298", "Si 1.642 -1.642 1.298", "Si -1.642 -1.642 1.298", "Si -1.642 1.642 -1.298", "Si 1.642 1.642 -1.298", "Si -1.642 -1.642 -1.298", "Si 1.642 -1.642 -1.298", "Si 0 0 2.676", "Si 0 0 -2.676", "Mo 0 -3.215 0", "Mo 0 3.215 0", "Mo -3.215 0 0", "Mo 3.215 0 0", "Si 0 3.204 2.61", "Si -3.204 0 2.61", "Si 3.204 0 2.61", "Si 0 -3.204 2.61", "Si 0 3.204 -2.61", "Si -3.204 0 -2.61", "Si 3.204 0 -2.61", "Si 0 -3.204 -2.61"]}, "Pt on the Si site": {"place in the crystal, Å": [-1.601, -1.601, -1.288], "nearest atoms, from there": ["Pt 0 0 -0.116", "Si 0 0 2.484", "Si 1.54 1.54 -1.312", "Si -1.54 1.54 -1.312", "Si 1.54 -1.54 -1.312", "Si -1.54 -1.54 -1.312", "Mo 1.662 -1.662 1.338", "Mo -1.662 -1.662 1.338", "Mo 1.662 1.662 1.338", "Mo -1.662 1.662 1.338", "Mo 0 0 -2.794", "Si 0 -3.18 0.012", "Si 0 3.18 0.012", "Si -3.18 0 0.012", "Si 3.18 0 0.012", "Si 0 3.203 2.586", "Si 3.203 0 2.586", "Si -3.203 0 2.586", "Si 0 -3.203 2.586", "Mo 0 3.213 -2.626", "Mo -3.213 0 -2.626", "Mo 3.213 0 -2.626", "Mo 0 -3.213 -2.626"]}}, "run_times": ["r²SCAN relaxation of the perfect crystal in our DFT code (3 atoms): 12 s on 8 vCPUs (AMD EPYC).", "r²SCAN relaxations from several starts, without symmetry, in our DFT code, 2 runs (81 atoms): 455 to 594 s each on 16 vCPUs (AMD EPYC).", "r²SCAN search for lower electronic states in our DFT code, 2 runs (81 atoms): 330 to 426 s each on 16 vCPUs (AMD EPYC).", "PBEsol stresses of the perfect crystal, for its volume, in our DFT code (3 atoms): 15 s on 8 vCPUs (AMD EPYC).", "PBEsol search for lower electronic states in our DFT code, 2 runs (81 atoms): 89 to 107 s each on 16 vCPUs (AMD EPYC).", "RPBE stresses of the perfect crystal, for its volume, in our DFT code (3 atoms): 17 s on 8 vCPUs (AMD EPYC).", "RPBE search for lower electronic states in our DFT code, 2 runs (81 atoms): 115 to 133 s each on 16 vCPUs (AMD EPYC).", "r²SCAN relaxation in our DFT code, 2 runs (225 atoms): 86 to 310 s each on 16 vCPUs (AMD EPYC).", "r²SCAN residual resistivity in our DFT code, 6 runs (81 to 225 atoms): 65 to 424 s each on 16 vCPUs (AMD EPYC).", "PBEsol residual resistivity in our DFT code, 2 runs (225 atoms): 243 to 269 s each on 16 vCPUs (AMD EPYC).", "RPBE residual resistivity in our DFT code, 2 runs (225 atoms): 213 to 503 s each on 16 vCPUs (AMD EPYC).", "LAK stresses of the perfect crystal, for its volume, in our DFT code (3 atoms): 19 s on 8 vCPUs (AMD EPYC).", "LAK residual resistivity in our DFT code, 2 runs (225 atoms): 272 to 347 s each on 16 vCPUs (AMD EPYC).", "r²SCAN+SOC residual resistivity in our DFT code, 2 runs (81 atoms): 442 to 641 s each on 16 vCPUs (AMD EPYC).", "r²SCAN single point on the perfect supercell in our DFT code, 2 runs (81 to 225 atoms): 13 to 53 s each on 16 vCPUs (AMD EPYC).", "PBEsol single point on the perfect supercell in our DFT code (225 atoms): 41 s on 16 vCPUs (AMD EPYC).", "RPBE single point on the perfect supercell in our DFT code (225 atoms): 43 s on 16 vCPUs (AMD EPYC).", "r²SCAN stresses of the perfect crystal, for its volume, in our DFT code (3 atoms): 15 s on 8 vCPUs (AMD EPYC)."]}